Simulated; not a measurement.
{"formula": "Ni9Ga2Sb", "space_group": "P4/mmm", "property": "electric field gradients and quadrupole couplings", "method": {"name": "r²SCAN", "program": "our DFT code", "known_error": "In our tests on 74 crystals, none a known magnet or with a U, 83 quadrupole couplings lay typically 10% from the measured ones, but small ones can be far off, and in four salts with nearly degenerate d orbitals Fe's Mössbauer splittings were mostly 1.6 to 3 times too large."}, "notes": ["The gradients are for atoms at rest. Vzz is the tensor's principal value of largest size. A coupling is the size of eQVzz/h, for the isotope's tabulated quadrupole moment Q (Stone, IAEA, INDC(NDS)-0833, 2021). A site's number counts its element's sites in the structure's order.", "Spin–orbit coupling is left out, which can move the gradients at and beside Sb. In our tests it moved some heavy elements' by next to nothing, and Bi's in Bi₂Se₃ by over half.", "The gradient at Ni1, Ni2, Ni3 and Ni4 is less sure than the known error says. In our repeats of gradients over 0.3 × 10²¹ V/m² that passed our other checks, our DFT code's and VASP's sizes differed by over a quarter at 17 of 48 sites of Ni and 12 of 44 of Ir, against 4% of all others.", "The gradients are those of the magnetic state, whose order, uneven filling of the orbitals or slight distortion can give a site a gradient or an asymmetry that the structure's symmetry forbids. Where it makes a site's atoms differ, the largest is given. An NQR line leaves out the hyperfine field of that order, which would split it."], "caution": "Some of these results are doubtful; see the notes after them.", "structure": {"cell": {"a": 3.599, "c": 10.712}, "sites": [["Ni", "1a", 0, 0, 0], ["Ni", "2e", 0, 0.5, 0.5], ["Ni", "2g", 0, 0, 0.3375], ["Ni", "4i", 0, 0.5, 0.1764], ["Ga", "2h", 0.5, 0.5, 0.3395], ["Sb", "1c", 0.5, 0.5, 0]], "relaxed_in": "r²SCAN", "starting_structure": "a calculated one from the Alexandria database"}, "values": {"sites": {"Ni1": {"Vzz_1e21_V_per_m2": -5.37, "asymmetry": 0.0, "isotope": "61Ni", "quadrupole_coupling_size_MHz": 21.0, "highest_NQR_line_MHz": 10.5}, "Ni2": {"Vzz_1e21_V_per_m2": -1.7, "asymmetry": 0.21, "isotope": "61Ni", "quadrupole_coupling_size_MHz": 6.65, "highest_NQR_line_MHz": 3.35}, "Ni3": {"Vzz_1e21_V_per_m2": -1.94, "asymmetry": 0.0, "isotope": "61Ni", "quadrupole_coupling_size_MHz": 7.61, "highest_NQR_line_MHz": 3.8}, "Ni4": {"Vzz_1e21_V_per_m2": -3.82, "asymmetry": 0.25, "isotope": "61Ni", "quadrupole_coupling_size_MHz": 14.9, "highest_NQR_line_MHz": 7.55}, "Ga": {"Vzz_1e21_V_per_m2": -0.09, "asymmetry": 0.0, "isotope": "69Ga", "quadrupole_coupling_size_MHz": 0.382, "highest_NQR_line_MHz": 0.191}, "Sb": {"Vzz_1e21_V_per_m2": 4.84, "asymmetry": 0.0, "Vzz_axis": "along c", "isotope": "121Sb", "quadrupole_coupling_size_MHz": 63.6, "highest_NQR_line_MHz": 19.1}}}, "ground_state": {"method": "r²SCAN", "program": "our DFT code", "energy_above_hull_meV_per_atom": 4, "magnetic_order": "antiferromagnetic", "kind_of_order_is_decided_in_this_method": false}, "notes_on_the_results": {"notes": ["By Löwdin's projections, Sb's p orbital along the axis of Vzz holds 1.15 electrons, and the two across it 1.20 each on average. These counts move charge from anions to cations, so they compare only between sites with like neighbours, and to about 0.03 electron. In our tests an imbalance of under 0.2 electron followed the gradient poorly.", "At Ni1, Ni2, Ni3, Ni4 and Ga, a coarser mesh of k-points may change the gradient by up to a quarter, or by 0.04 × 10²¹ V/m² where it is small.", "The remaining notes are on the crystal's structure and ground state.", "The magnetic order is undecided, since the lowest states are too close to rank with confidence. DFT often gives a metal weak moments that the real one lacks, so this one's may not be real."]}, "run_times": {"this_property": ["Our DFT code, r²SCAN single point with electric field gradients, 2 runs (24 atoms, spin-polarised): 69 s (392 k-points) and 85 s (676 k-points) on 16 vCPUs (AMD EPYC).", "Our DFT code, r²SCAN single point (24 atoms, 392 k-points, spin-polarised): 86 s on 16 vCPUs (AMD EPYC).", "Together these used 64 vCPU-minutes."]}}